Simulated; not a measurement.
{"formula": "V2Rh5Pt5", "space_group": "C2/m", "property": "electric field gradients and quadrupole couplings", "method": {"name": "r²SCAN", "program": "dft", "known_error": "These runs use's own PAW data, which differ from the ground state's."}, "notes": ["The gradients are for atoms at rest. Vzz is the tensor's principal value of largest size. A coupling is the size of eQVzz/h, for the isotope's tabulated quadrupole moment Q (Stone, IAEA, INDC(NDS)-0833, 2021). A site's number counts its element's sites in the structure's order.", "Spin–orbit coupling is left out, which can move the gradients at and beside Pt. In our tests it moved some heavy elements' by next to nothing, and Bi's in Bi₂Se₃ by over half."], "caution": "Some of these results are doubtful; see the notes after them.", "values": {"sites": {"V": {"Vzz_1e21_V_per_m2": 0.92, "asymmetry": 0.19, "isotope": "51V", "quadrupole_coupling_size_MHz": 1.16, "highest_NQR_line_MHz": 0.248}, "Rh1": {"Vzz_1e21_V_per_m2": 1.46, "asymmetry": 0.3}, "Rh2": {"Vzz_1e21_V_per_m2": 1.43, "asymmetry": 0.79}, "Rh3": {"Vzz_1e21_V_per_m2": -3.12, "asymmetry": 0.12}, "Pt1": {"Vzz_1e21_V_per_m2": -7.87, "asymmetry": 0.48, "Vzz_axis": "along a"}, "Pt2": {"Vzz_1e21_V_per_m2": -2.27, "asymmetry": 0.76, "Vzz_axis": "at 40° to its shortest bond (to Rh)"}, "Pt3": {"Vzz_1e21_V_per_m2": -4.81, "asymmetry": 0.09, "Vzz_axis": "at 52° to its shortest bond (to Pt)"}}}, "structure": {"cell": {"a": 11.484, "b": 3.818, "c": 8.62, "beta": 115.89}, "sites": [["V", "4i", 0.0885, 0, 0.7508], ["Rh", "2a", 0, 0, 0], ["Rh", "4i", 0.1653, 0, 0.501], ["Rh", "4i", 0.2606, 0, 0.2555], ["Pt", "2d", 0, 0.5, 0.5], ["Pt", "4i", 0.3334, 0, 0.9986], ["Pt", "4i", 0.4211, 0, 0.7483]], "relaxed_in": "r²SCAN", "starting_structure": "a calculated one from the Alexandria database"}, "ground_state": {"method": "r²SCAN", "program": "dft", "energy_above_hull_meV_per_atom": 10, "magnetic_order": "none"}, "notes_on_the_results": {"notes": ["By Löwdin's projections in the DFT code, Pt1's d orbitals hold 8.83 electrons, and dxy + dx²−y² − (dxz + dyz)/2 − dz² is +0.03, with z along the axis of Vzz; Pt2's d orbitals hold 8.87 electrons, and dxy + dx²−y² − (dxz + dyz)/2 − dz² is +0.02, with z along the axis of Vzz; Pt3's d orbitals hold 8.89 electrons, and dxy + dx²−y² − (dxz + dyz)/2 − dz² is +0.03, with z along the axis of Vzz. These counts move charge from anions to cations, so they compare only between sites with like neighbours, and to about 0.03 electron. A positive imbalance makes Vzz more positive, but uneven p orbitals, which aren't counted, often outweigh it.", "The gradient at Pt1, Pt2 and Pt3 is what is left of large parts that cancel.", "At V, Rh1, Rh2 and Rh3, a coarser mesh of k-points may change the gradient by up to a quarter, or by 0.04 × 10²¹ V/m² where it is small.", "We haven't compared a gradient at Pt1, Pt2 and Pt3 with measurement, so the known error doesn't cover it."]}, "run_times": {"this_property": ["r²SCAN single point with electric field gradients (12 atoms, 1,152 k-points): 54 s on 16 vCPUs (Intel Xeon).", "r²SCAN single point with electric field gradients on a coarser k-mesh as a check (12 atoms, 525 k-points): 56 s on 4 vCPUs (Intel Xeon).", "r²SCAN single point (12 atoms, 525 k-points): 27 s on 16 vCPUs (AMD EPYC).", "Together these used 25 vCPU-minutes."]}}